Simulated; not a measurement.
{"formula": "BaAgP", "space_group": "P6_3/mmc", "property": "lattice thermal conductivity", "of": {"temperature_K": 600}, "method": {"name": "the phonons' Boltzmann equation with three-phonon, four-phonon and isotope scattering, and wave-like tunnelling between branches, on forces from r²SCAN+rVV10", "program": "The DFT code, phono3py 4.13 and FourPhonon 1.3, with our own scripts for the force constants", "known_error": "In our test of r²SCAN near 300 K on 44 crystals that are bonded in three dimensions, it lay typically 13% above single crystals' measured values and 50% above polycrystals', and one in ten was off by a factor of 2."}, "notes": ["The conductivity is a mean over directions, for the perfect lattice as it is at 0 K, whether or not that survives to this temperature.", "The force constants were fitted to the forces in 92 randomly displaced supercells, with Born charges found by perturbation theory with r²SCAN.", "The strongest bonds set the cubic forces' share, which says little of a loosely held atom.", "The carriers' medians are weighted by the heat that each mode carries, and that of the free path needn't be the product of the other two. These medians follow whichever modes still carry the heat, so more scattering can raise them.", "Branches are counted from the lowest at each wavevector.", "The phonons' mesh has 2,025 wavevectors, and a listed mode's share of the heat is that of all its equivalent wavevectors together. The modes nearest Γ also stand for the longer waves that the mesh misses, so their shares, and those of the lowest frequencies, depend on the mesh. The four-phonon rates are sampled at random, so the lifetime and share of a mode that is scattered mostly that way can be far off.", "Tunnelling between branches is in the conductivity, and is left out of the shares of the heat and of the medians.", "The grains' walls are taken to scatter every phonon.", "Wavevectors q are in the reciprocal axes of the conventional cell."], "caution": "The crystal's structure or ground state is in some doubt; see the notes after the results.", "values": {"conductivity_W_per_m_K": 2.0, "conductivity_by_axis_W_per_m_K": {"a": 2.0, "b": 2.0, "c": 2.0}, "isotopically_pure_conductivity_W_per_m_K": 2.0, "conductivity_in_100_nm_grains_W_per_m_K": 1.6, "frequency_below_which_heat_is_carried_in_100_nm_grains_cm-1": {"50%": 65, "90%": 114}, "percent_of_heat_by_the_lowest_three_branches_in_100_nm_grains": 49, "lattice_thermal_diffusivity_mm2_per_s": 1.2, "isochoric_heat_capacity_MJ_per_m3_K": 1.59, "heat_carriers": {"median_free_path_nm": 10, "median_speed_km_per_s": 1.9, "median_lifetime_ps": 5.2, "percent_of_heat_capacity_that_carries_half_the_heat": 2.6}, "frequency_below_which_heat_is_carried_cm-1": {"50%": 57, "90%": 108}, "percent_of_heat_by_frequency_cm-1": {"0 to 20": 12, "20 to 40": 22, "40 to 60": 18, "60 to 80": 16, "80 to 100": 17, "100 to 120": 7, "120 to 140": 1, "140 to 160": 1, "over 160": 5}, "percent_of_heat_by_branch": {"1": 18, "2": 16, "3": 22, "4": 5, "5": 9, "6": 6, "7 to 18": 24}, "modes_that_carry_the_most_heat": [{"branch": 3, "at": "q = (1/15, 0, 1/9)", "equivalent_wavevectors": 12, "frequency_cm-1": 30, "speed_km_per_s": 4.2, "lifetime_ps": 15, "percent_of_heat": 3.5}, {"branch": 3, "at": "q = (1/15, 0, 0)", "equivalent_wavevectors": 6, "frequency_cm-1": 26, "speed_km_per_s": 4.4, "lifetime_ps": 21, "percent_of_heat": 3.5}, {"branch": 1, "at": "q = (1/15, 0, 1/9)", "equivalent_wavevectors": 12, "frequency_cm-1": 16, "speed_km_per_s": 2.2, "lifetime_ps": 41, "percent_of_heat": 2.7}, {"branch": 3, "at": "q = (0, 0, 1/9)", "equivalent_wavevectors": 2, "frequency_cm-1": 15, "speed_km_per_s": 3.7, "lifetime_ps": 87, "percent_of_heat": 2.4}, {"branch": 2, "at": "q = (1/15, 0, 0)", "equivalent_wavevectors": 6, "frequency_cm-1": 15, "speed_km_per_s": 2.5, "lifetime_ps": 42, "percent_of_heat": 2.2}, {"branch": 2, "at": "q = (1/15, 0, 1/9)", "equivalent_wavevectors": 12, "frequency_cm-1": 18, "speed_km_per_s": 2.4, "lifetime_ps": 24, "percent_of_heat": 1.9}, {"branch": 3, "at": "q = (1/15, 0, 2/9)", "equivalent_wavevectors": 12, "frequency_cm-1": 40, "speed_km_per_s": 3.8, "lifetime_ps": 10, "percent_of_heat": 1.6}, {"branch": 1, "at": "q = (1/15, 0, 0)", "equivalent_wavevectors": 6, "frequency_cm-1": 14, "speed_km_per_s": 2.3, "lifetime_ps": 30, "percent_of_heat": 1.4}], "heat_capacity_weighted_anharmonic_linewidth_percent_of_frequency": 3.0, "cubic_forces_at_classical_thermal_displacements_percent_of_harmonic": 29, "four_phonon_percent_of_heat_carrying_phonons_scattering": 20, "tunnelling_percent_of_conductivity": 5}, "structure": {"cell": {"a": 4.482, "c": 8.865}, "sites": [["Ba", "2a", 0, 0, 0], ["Ag", "2c", "1/3", "2/3", 0.25], ["P", "2d", "1/3", "2/3", 0.75]], "relaxed_in": "r²SCAN+rVV10", "starting_structure": "a measured one from the Crystallography Open Database"}, "ground_state": {"method": "r²SCAN+rVV10", "program": "dft", "energy_above_hull_meV_per_atom": 0, "magnetic_order": "none"}, "notes_on_the_results": {"notes": ["The conductivity would be 33% higher without four-phonon scattering, and 1% lower in the relaxation-time approximation.", "Our own correction for the longest sound waves, which phono3py's mesh samples poorly, gives 7% of the conductivity.", "Tunnelling isn't calculated again for the mean values without four-phonon scattering, with one isotope of each element and in grains, but is held at 0.11 W/(m K).", "By the fitted force constants, the lowest optical mode at Γ is 72 cm⁻¹, moving the atoms mostly perpendicular to c, with 100% of its kinetic energy on Ba; and the lowest mode of the waves that double the cell, at A, is 42 cm⁻¹, moving the atoms mostly perpendicular to c, with 52% of its kinetic energy on Ba and 39% on Ag.", "A separate calculation of its harmonic spectrum, by frozen waves, found no imaginary mode at its own wavevectors.", "The remaining notes are on the crystal's structure and ground state.", "In r²SCAN+rVV10, a gap as narrow as this crystal's is often half the real one, or less."]}, "run_times": {"this_property": ["Drawing of randomly displaced supercells: 1 s on 4 vCPUs (AMD EPYC).", "r²SCAN+rVV10 single point, 67 runs: from 20 s (18 atoms, 54 k-points) to 2.7 min (30 atoms, 36 k-points) on 4 vCPUs, summing to 76 min.", "r²SCAN+rVV10 single point, 9 runs: from 3 s (24 atoms, 48 k-points) to 4 s (30 atoms, 64 k-points) on one H100 GPU, summing to 30 s.", "r²SCAN+rVV10 single point, 20 runs: from 9 s (18 atoms, 54 k-points) to 72 s (30 atoms, 36 k-points) on 16 vCPUs, summing to 7.5 min.", "r²SCAN DFPT permittivity and Born charges with their ground state (6 atoms, 196 k-points, 484-point k-mesh for the density and further k-points of its own for the field's response): 2.6 min on 4 vCPUs (Intel Xeon Platinum 8375C).", "phono3py and FourPhonon, phonon Boltzmann transport with three-phonon scattering and randomly sampled four-phonon processes, after a fit of force constants to given forces (6 atoms, 2,025 three-phonon q-points): 2.7 min on 16 vCPUs (AMD EPYC).", "Together these used 8.0 vCPU-hours and 30 s of an H100."]}}